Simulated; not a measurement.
{"formula": "CuSe2Br6", "space_group": "P-1", "property": "magnetic ground state among collinear orders", "method": {"name": "r²SCAN+rVV10", "program": "dft", "known_error": "On insulators without a U in our tests, it told rightly whether a magnet has a net moment or is an antiferromagnet in 124 of 135, missed measured ordered moments by 0.4 μB on average, and gave an order to 9 of 22 that really have none. Its competing phases and elements may have used any of our builds. Put on one zero, their energies agreed within 0.13 meV per atom in nine of ten, but about one magnetic run in fifty ended in another state."}, "notes": ["The moments are spins alone, and a site's is that within a sphere whose radius is about 0.4 of its atom's shortest bond.", "A label such as Br3 counts that element's sites, in the structure's order.", "r²SCAN binds monovalent Cu in halides too weakly against divalent Cu and the metal, by 0.3 to 0.5 eV for each Cu atom in our tests against measurement. So it makes the real CuCl, CuBr and CuI unstable, and halides with less Cu too stable.", "Without a U, the gap in r²SCAN+rVV10 of a compound with moments on an open d shell can be several times too narrow."], "caution": "Some of these results are doubtful; see the notes after them.", "structure": {"cell": {"a": 4.057, "b": 7.677, "c": 8.883, "alpha": 103.8, "beta": 101.64, "gamma": 90.94}, "sites": [["Cu", "1a", 0, 0, 0], ["Se", "2i", 0.3345, 0.2269, 0.2238], ["Br", "2i", 0.075, 0.4934, 0.2063], ["Br", "2i", 0.2315, 0.1926, 0.4645], ["Br", "2i", 0.3342, 0.1462, 0.8652]], "relaxed_in": "r²SCAN+rVV10", "starting_structure": "a calculated one, made by putting other elements into a structure from the Materials Project or the Crystallography Open Database and relaxing it with the learned potential PET-OMat"}, "values": {"magnetic_order": "antiferromagnetic", "kind_of_order_is_decided_in_this_method": true, "net_moment_μB_per_formula_unit": 0.0, "site_moments_μB": {"Cu": [0.36, -0.36], "Se": [0.09, -0.09], "Br3": [0.07, -0.07]}, "list_of_orders": [{"order": "the ground state's order (spins opposed in all of the Cu–Cu pairs at 4.04 Å, none at 7.71 Å and all at 8.91 Å)", "energy_meV_per_magnetic_atom": -17.3}, {"order": "spins opposed in none of the Cu–Cu pairs at 4.04 Å, all at 7.71 Å and all at 8.91 Å", "energy_meV_per_magnetic_atom": -15.3}, {"order": "spins opposed in all of the Cu–Cu pairs at 4.04 Å, none at 7.71 Å and none at 8.91 Å", "energy_meV_per_magnetic_atom": -13.0}, {"order": "spins opposed in none of the Cu–Cu pairs at 4.04 Å, all at 7.71 Å and none at 8.91 Å", "energy_meV_per_magnetic_atom": -11.4}, {"order": "parallel spins", "energy_meV_per_magnetic_atom": 0}]}, "ground_state": {"method": "r²SCAN+rVV10", "program": "dft", "energy_above_hull_meV_per_atom": 24}, "notes_on_the_results": {"notes": ["By their coarse meshes of k-points, the list's energies can be several meV off.", "The crystal's relaxation moved far from the starting structure.", "Spins are opposed in all of the Cu–Cu pairs at 4.06 Å. The spins form alternating (1 0 −1) layers, 3.9 Å apart.", "This is the lowest state found from 13 collinear starts. The list's distances and energies, per Cu, are from rougher runs with fewer k-points, on the structure relaxed from parallel spins. With the two compared states relaxed and with the full k-points, this state lies 18.0 meV per Cu below parallel spins. The list leaves out further states, from −11.3 up.", "By our own fit to the orders' energies, the couplings compete. So a non-collinear order, which this search leaves out, may be lower."]}}